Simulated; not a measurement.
{"formula": "Fe5Co", "space_group": "C2/m", "property": "orbital make-up of the electronic states", "method": {"name": "r²SCAN, with Löwdin's projections of the states", "program": "our DFT code", "known_error": "In our tests on 61 crystals, our DFT code and VASP agreed within 0.05 eV on a centre and 1 point on a share nine times in ten, but another choice of orbitals often changes a share by 10 to 60% of itself, and typically moves a centre by 0.1 eV, or by 0.3 for an early metal's d and 0.7 for a metal's p."}, "notes": ["Our DFT code projects the states on free atoms' orbitals, made orthogonal by Löwdin's method, and our own script averages over energy, so counts and shares are approximate.", "A shell's centre is the mean energy of the middle 80% of its filled states, over all its element's atoms, and its marks are the means around their 10% and 90% points. Its count includes its share of the bonds, so a formally empty shell has one too.", "Energies are from the Fermi level, and states are counted down to −12 eV. A shell may have gaps between its marks, so its centre is a mean and needn't be a level. Weight in a distant band can pull a mark far out, and the centre too.", "Densities of states are of both spins, and are converged to about 5%, except beside narrow peaks and in dips. Those at the Fermi level are averaged over about 0.1 eV, so beside a steep edge they take in its tail.", "The rest of the states lies in shells that aren't named, such as most elements' outer s, or in no orbital, as between the atoms. Most metals' empty p shells aren't projected on, so their neighbours' counts and shares take in part of that weight.", "The remaining notes are on the crystal's structure and ground state.", "r²SCAN puts the magnetic metals Cr, Fe and Co too low in energy beside many of their compounds, so one that has been made can seem unstable, most of all where that element is among its competing phases.", "r²SCAN can give a metal moments that are too large, or that the real one lacks, and can choose the wrong order."], "values": {"filled_shells": {"Fe 3d": {"electrons_per_atom": 6.8, "centre_eV": -2.42, "lower_mark_eV": -4.5, "upper_mark_eV": -0.8}, "Co 3d": {"electrons_per_atom": 7.8, "centre_eV": -2.51, "lower_mark_eV": -4.5, "upper_mark_eV": -1.1}}, "states_at_the_fermi_level_per_eV_per_atom": 0.5, "mean_states_per_eV_per_atom_in_ranges_from_the_fermi_level": {"−1.5 to 0 eV": 1.35, "−0.3 to 0 eV": 0.65, "0 to 0.3 eV": 0.36, "0 to 1.5 eV": 0.49}, "shares_at_the_fermi_level_percent": {"Fe 3d": 79, "Co 3d": 7, "the rest": 14}, "states_at_the_fermi_level_per_eV_per_atom_of_its_element": {"Fe 3d": 0.48, "Co 3d": 0.2}}, "structure": {"cell": {"a": 9.03, "b": 2.843, "c": 5.699, "beta": 108.68}, "sites": [["Fe", "2a", 0, 0, 0], ["Fe", "4i", 0.3366, 0, 0.6653], ["Fe", "4i", 0.3347, 0, 0.1704], ["Co", "2c", 0, 0, 0.5]], "relaxed_in": "r²SCAN", "starting_structure": "a calculated one from the Alexandria database"}, "ground_state": {"method": "r²SCAN", "program": "our DFT code", "energy_above_hull_meV_per_atom": 1, "magnetic_order": "ferromagnetic"}, "notes_on_the_results": {"notes": ["Within 1.5 eV of the Fermi level the density of states, per eV and atom and averaged over about 0.1 eV, is highest (1.97) at −1.25 eV. It stays above half of that from −2.78 to −0.53 eV, which reaches beyond those 1.5 eV. Within 1.5 eV of the Fermi level it is lowest (0.28) at +0.30 eV."]}, "run_times": {"this_property": ["Our DFT code, r²SCAN single point with density of states (6 atoms, 1,183 k-points, 6,912-point k-mesh for the density of states, spin-polarised): 73 s on 16 vCPUs (AMD EPYC)."]}}